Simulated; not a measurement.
{"formula": "Mo3CrGa2C2", "space_group": "P3m1", "property": "magnetic ground state among collinear orders", "method": {"name": "r²SCAN", "program": "dft", "known_error": "On metals of V to Ni other than oxides and halides in our tests, it told rightly whether a magnet has a net moment or is an antiferromagnet in 82 of 96, made strong magnets' net moments 14% too large on average, and gave moments to 13 of 22 that have no magnetic order. Its competing phases and elements may have used any of our builds. Put on one zero, their energies agreed within 0.13 meV per atom in nine of ten, but about one magnetic run in fifty ended in another state."}, "notes": ["The moments are spins alone, and a site's is that within a sphere whose radius is about 0.4 of its atom's shortest bond.", "A label such as Mo1 counts that element's sites, in the structure's order.", "Moments that are too large can reverse the polarisation's sign, as they do in iron.", "r²SCAN puts the magnetic metals Cr, Fe and Co too low in energy beside many of their compounds, so one that has been made can seem unstable, most of all where that element is among its competing phases.", "In our tests r²SCAN made most magnetic metals' net moments too large, a few by over half. A weak moment can be several times too large, and even a large one may not be real."], "caution": "Some of these results are doubtful; see the notes after them.", "values": {"magnetic_order": "ferromagnetic", "kind_of_order_is_decided_in_this_method": false, "net_moment_μB_per_formula_unit": 2.39, "magnetisation_T": 0.27, "site_moments_μB": {"Mo1": -0.08, "Mo3": 0.05, "Cr": 2.13, "Ga1": -0.03, "C2": -0.11}, "spin_polarisation_at_fermi_level_percent": -14, "list_of_orders": [{"order": "parallel spins", "energy_meV_per_magnetic_atom": 0}, {"order": "spins opposed in none of the Cr–Cr pairs at 3.03 Å, none at 5.25 Å and all at 13.01 Å", "energy_meV_per_magnetic_atom": 1.3}, {"order": "spins opposed in 1/3 of the Cr–Cr pairs at 3.03 Å, 2/3 at 5.25 Å and none at 13.01 Å", "energy_meV_per_magnetic_atom": 93}, {"order": "spins opposed in 2/3 of the Cr–Cr pairs at 3.03 Å, 2/3 at 5.25 Å and all at 13.01 Å", "energy_meV_per_magnetic_atom": 142}]}, "structure": {"cell": {"a": 3.029, "c": 13.014}, "sites": [["Mo", "1a", 0, 0, 0], ["Mo", "1a", 0, 0, 0.3229], ["Mo", "1b", "1/3", "2/3", 0.505], ["Cr", "1b", "1/3", "2/3", 0.83], ["Ga", "1a", 0, 0, 0.6688], ["Ga", "1b", "1/3", "2/3", 0.1615], ["C", "1c", "2/3", "1/3", 0.4145], ["C", "1c", "2/3", "1/3", 0.906]], "relaxed_in": "r²SCAN", "starting_structure": "a calculated one from the Open Quantum Materials Database"}, "ground_state": {"method": "r²SCAN", "program": "dft", "energy_above_hull_meV_per_atom": 23}, "notes_on_the_results": {"notes": ["By their coarse meshes of k-points, the list's energies can be several meV off.", "The polarisation is averaged over about 0.1 eV, and is negative since it favours the minority spin.", "The magnetic order is undecided, since the lowest states are too close to rank with confidence. One of them has opposed spins and no net moment, and the values are for another.", "This is the lowest state found from seven collinear starts. The list's distances and energies, per Cr, are from rougher runs with fewer k-points, on the structure relaxed from parallel spins. With the full k-points, and relaxed only where that promised a gain, the best other state lies 2.7 meV per Cr higher. The list leaves out further states, from +144 up."]}}